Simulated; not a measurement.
{"formula": "ScF3", "space_group": "P6/mmm", "property": "lattice thermal conductivity", "of": {"temperature_K": 300}, "method": {"name": "the phonons' Boltzmann equation by relaxation times, with three-phonon and isotope scattering, and wave-like tunnelling between branches, on forces from r²SCAN", "program": "The DFT code and phono3py 4.13, with our own scripts for the force constants", "known_error": "In our tests near 300 K, some in PBEsol, crystals that were too anharmonic for this method or had imaginary modes came out at 0.3 to 4 times the measured value."}, "notes": ["An element's sites are numbered in the order in which the structure lists them.", "The remaining notes are on the crystal's structure and ground state.", "A real form can lie above another if it is made at high pressure or temperature. DFT can also misrank two forms, as r²SCAN puts rutile above anatase, and hcp Co above bcc.", "The gap of a halide in r²SCAN is typically 25 to 35% too narrow, by our tests."], "caution": "Some of these results are doubtful; see the notes after them.", "structure": {"cell": {"a": 7.832, "c": 4.031}, "sites": [["Sc", "3f", 0.5, 0, 0], ["F", "3g", 0.5, 0, 0.5], ["F", "6l", 0.2141, 0.4282, 0]], "relaxed_in": "r²SCAN", "starting_structure": "a measured one from the Crystallography Open Database"}, "values": {"conductivity_W_per_m_K": null}, "ground_state": {"method": "r²SCAN", "program": "dft", "energy_above_hull_meV_per_atom": 9, "magnetic_order": "none"}, "notes_on_the_results": {"notes": ["The conductivity isn't settled, since the fitted force constants give imaginary phonons, among them one of 5i cm⁻¹ at A (in the Brillouin zone of P6/mmm), with 100% of its kinetic energy on F (51% on F1 and 49% on F2), which may be the fit's error or a real instability.", "With the imaginary modes simply left out, phono3py gives 3.5 W/(m K) at 300 K, as a mean over directions, with principal values from 3.1 to 4.2. That is by relaxation times and tunnelling, and without four-phonon scattering. It may be far off, and counts as no value. In our test in DFT, five real crystals with modes of up to 110i cm⁻¹ came out at 0.3 to 1.9 times their measured conductivities.", "In its harmonic spectrum, by frozen waves, a mode at Γ or on the zone's boundary is too soft, beside the calculation's noise, to be sure of its frequency or that it's real.", "The remaining notes are on the crystal's structure and ground state.", "The crystal lies 9 meV per atom above another structure of this formula, a measured one (COD 4127282) in space group Pm-3m."]}, "run_times": {"this_property": ["Drawing of randomly displaced supercells: 1 s on 4 vCPUs (AMD EPYC).", "r²SCAN single point, 24 runs: from 15 s (48 atoms, 4 k-points) to 29 s (36 atoms, 12 k-points) on 4 vCPUs (AMD EPYC), summing to 8.0 min.", "r²SCAN single point, 42 runs: from 6 s (48 atoms, 2×2×2 k-mesh) to 26 s (60 atoms, 12 k-points) on 16 vCPUs (AMD EPYC), summing to 8.1 min.", "r²SCAN DFPT permittivity and Born charges with their ground state (12 atoms, 54 k-points, further k-points of its own for the field's response): 25 s on 4 vCPUs (AMD EPYC).", "phono3py, harmonic phonons, after a fit of force constants to given forces (12 atoms, 735 q-points): 14 s on 16 vCPUs (AMD EPYC).", "phono3py, phonon Boltzmann transport by relaxation times with three-phonon scattering, after a fit of force constants to given forces (12 atoms, 735 q-points): 79 s on 16 vCPUs (AMD EPYC).", "Together these used 3.1 vCPU-hours."]}}